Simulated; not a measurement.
{"formula": "La4Mg7Ge6", "space_group": "C2/m", "property": "plasma frequency and Fermi velocity", "method": {"name": "r²SCAN", "program": "The DFT code and BoltzTraP2 26.3.1", "known_error": "In our tests on 28 metals, its plasma frequencies missed the measured ones by 13% in the median and were mostly too high, most of all in the magnets Fe and FeSn, at 1.7 and 2.6 times the measured."}, "notes": ["BoltzTraP2 interpolated the bands from 1130 irreducible k-points. The sums over the Fermi surface are at 300 K, without spin–orbit coupling. The plasma frequency is Drude's, unscreened. All electrons are taken to have one mean free path λ, which isn't calculated. Correlations that make electrons heavier are left out.", "These are the figures of the magnetic order that is given, and can change much with that order."], "caution": "The crystal's structure or ground state is in some doubt; see the notes after the results.", "structure": {"cell": {"a": 16.903, "b": 4.467, "c": 12.682, "beta": 122.14}, "sites": [["La", "4i", 0.1304, 0, 0.3408], ["La", "4i", 0.2334, 0, 0.1101], ["Mg", "2a", 0, 0, 0], ["Mg", "4i", 0.1877, 0, 0.6559], ["Mg", "4i", 0.4412, 0, 0.1063], ["Mg", "4i", 0.4615, 0, 0.3627], ["Ge", "4i", 0.1043, 0, 0.8074], ["Ge", "4i", 0.352, 0, 0.4713], ["Ge", "4i", 0.3798, 0, 0.8504]], "relaxed_in": "r²SCAN", "starting_structure": "a measured one from the Crystallography Open Database"}, "values": {"plasma_frequency_eV": 1.78, "rms_fermi_velocity_1e5_m_per_s": 3.13, "resistivity_times_mean_free_path_1e-16_ohm_m2": 52.6, "lowest_plasma_frequency_eV": 1.32, "highest_plasma_frequency_eV": 2.21, "resistivity_times_mean_free_path_along_best_axis_1e-16_ohm_m2": 35.7, "resistivity_times_mean_free_path_along_worst_axis_1e-16_ohm_m2": 89.0, "spin_polarisation_of_current_percent": -7}, "ground_state": {"method": "r²SCAN", "program": "dft", "energy_above_hull_meV_per_atom": 0, "magnetic_order": "ferromagnetic", "kind_of_order_is_decided_in_this_method": false}, "notes_on_the_results": {"notes": ["The plasma frequency is 2.21 eV along b, 1.69 at 14° from c and 1.32 at 14° from the normal to the bc plane, with a root mean square of 1.78.", "The resistivity times λ is 35.7 × 10⁻¹⁶ Ω m² along b, 56.0 at 16° from c and 89.0 at 16° from the normal to the bc plane, with a harmonic mean of 52.6.", "The mean plasma frequency is 1.21 eV for the majority spin and 1.30 eV for the minority spin, which add in squares. In these sums the two spins have 0.19 and 0.10 states per eV and atom, with root-mean-square velocities of 2.66 and 3.84 × 10⁵ m/s. With one relaxation time, the current's spin polarisation is 7%, in favour of the minority spin.", "The remaining notes are on the crystal's structure and ground state.", "The magnetic order is undecided, since a rougher run with opposed spins, which are slight within the atomic spheres, ended near or below parallel spins and wasn't followed up. DFT often gives a metal weak moments that the real one lacks, so this one's may not be real."]}, "run_times": {"this_property": ["r²SCAN single point with band energies, 8 runs (17 atoms, 240 k-points, spin-polarised): from 53 s (bands at 64 k-points) to 2.1 min (bands at 565 k-points) on 16 vCPUs (AMD EPYC), summing to 13 min.", "BoltzTraP2, band interpolation and Boltzmann transport, 4 runs (17 atoms): from 3 s (11 bands, 64 irreducible k-points) to 7 s (12 bands, 1,130 irreducible k-points) on 4 vCPUs (AMD EPYC), summing to 16 s.", "Together these used 3.5 vCPU-hours."]}}